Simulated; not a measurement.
{"formula": "CoRu4Ir4", "space_group": "I4/mmm", "property": "magnetocrystalline anisotropy and orbital moments", "method": {"name": "r²SCAN with spin–orbit coupling, in the projected form, by second variation, summed by tetrahedra", "program": "dft", "known_error": "On 20 ferromagnetic metals in our tests, given their measured structures and orders, it had the measured easy direction for 16 and the anisotropy constant within a factor of two for 10, but another order can reverse its sign. r²SCAN has no unique form for spins that can tilt. On 60 random magnets with small cells, in the DFT code but with smearing, older PAW data and coarser k-meshes, the spin–orbit part in its multicollinear form, which we trust less, differed from the projected form's by a median of 21%, and had the other sign for 6. In the projected form, second variation came within 10% of self-consistent runs for 56 of the 58 of those that had both."}, "notes": ["With so heavy an element, second variation can be a third off a self-consistent result.", "The anisotropy is for 0 K, and includes the dipolar energy. We haven't tested the orbital moments against measurements.", "The remaining notes are on the crystal's structure and ground state.", "r²SCAN puts the magnetic metals Cr, Fe and Co too low in energy beside many of their compounds, so one that has been made can seem unstable, most of all where that element is among its competing phases.", "r²SCAN can give a metal moments that are too large, or that the real one lacks, and can choose the wrong order."], "structure": {"cell": {"a": 8.039, "c": 3.779}, "sites": [["Co", "2a", 0, 0, 0], ["Ru", "8i", 0.3373, 0, 0], ["Ir", "8h", 0.3331, 0.3331, 0]], "relaxed_in": "r²SCAN", "starting_structure": "a calculated one from the Alexandria database"}, "values": {"anisotropy_constant_MJ_per_m3": 3.91, "anisotropy_energy_meV_per_magnetic_atom": 3.0, "easy_axis": "c", "direction_is_clear_of_the_k_point_error": true, "spin_magnetisation_T": 0.1, "orbital_moments_μB": {"spins along c": {"Co": 0.116, "Ru": 0.005, "Ir": 0.013}, "spins along a": {"Co": 0.055, "Ru": 0.001, "Ir": 0.015}}}, "ground_state": {"method": "r²SCAN", "program": "dft", "energy_above_hull_meV_per_atom": 72, "magnetic_order": "ferromagnetic"}, "notes_on_the_results": {"notes": ["Spin–orbit coupling is added to the collinear state by second variation. In r²SCAN the spin moments within atomic spheres are Co 1.62, Ru −0.03, Ir −0.09 μB.", "The easy axis is c. Spins at right angles to it, along a, cost 2.98 meV per magnetic atom more, so K = 3.91 MJ/m³, to within about 0.11 from the k-points and how they are summed.", "In meV per magnetic atom, the energy along a less that along c is made of +2.81 from spin–orbit coupling in second variation with smearing, +0.17 from removing the smearing and +0.00 from the dipolar fields between the atoms (without a sample's shape). Half the change in each element's spin–orbit energy is Co +0.22, Ru −0.21, Ir +2.33. That splits what two elements cause together equally between them, and would add up to the first part if second order were exact.", "Orbital moments are means over a site's atoms, projected on orthogonalised (Löwdin) atomic orbitals, in second variation, and positive where parallel to the atom's spin.", "The anisotropy field 2|K|/M would be 102.4 T and the hardness 23.10, but no field, magnetic hardness or energy product is given as a value where μ₀M is under 0.2 T.", "The dipolar part is summed over the spin density of the run without spin–orbit coupling. It leaves out each atom's field on itself, taking an atom to be all the points that lie nearest to it.", "In its projected form, r²SCAN sees the spin density only along the direction that is being tested, so a tilt of the spins away from that direction has no exchange field.", "The finest k-mesh has 2,880 points. The directions' energies are summed on it by tetrahedra, which have no smearing but converge more slowly with the k-mesh. The density, the spin and orbital moments and the elements' shares have a Gaussian smearing of 0.1 eV. The PAW data and the cutoff, of 627 eV, are the defaults of the DFT code."]}, "run_times": {"this_property": ["r²SCAN single point (9 atoms, 360 k-points, spin-polarised): 76 s on 4 vCPUs (Intel Xeon).", "NumPy and SciPy, dipolar sum over the spin density: 15 s on 4 vCPUs (Intel Xeon).", "r²SCAN single point with force-theorem magnetic anisotropy, continued from the converged state (9 atoms, 360 k-points, 2,880-point k-mesh for the non-self-consistent bands, spin-polarised): 9.8 min on 4 vCPUs (Intel Xeon).", "Together these used 45 vCPU-minutes."]}}